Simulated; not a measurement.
{"property": "binding of a point defect to a dislocation", "host": "ZnO", "host_structure": "wurtzite", "dislocation": "perfect basal screw dislocation", "burgers_vector": "1/3⟨11-20⟩, 3.24 Å long", "line": "⟨11-20⟩", "form": "shuffle set, in the middle of a six-membered ring (rings as seen along the line)", "defect": "Sb in place of O", "series": ["Substitutes for O, and its vacancy, at the perfect basal screw dislocation (shuffle set) in ZnO, by defect", "Sb in place of O at the dislocations of ZnO, by dislocation"], "definition": "The defect's energy in the perfect crystal less that at its best place found at the core, each over the same cell without it, so that a positive value means attraction. The defect is defined by the atoms added and removed, and may take any shape. The main value has the Fermi level at the middle of each method's own gap, and on each side the charge that HSE06 makes stable there, among those found. The cores' own bands keep their filling. The guest has left its site and is bonded to three or more O, as when it changes places with a neighbour, but only in the perfect crystal. No start had the guest and that neighbour far apart, which may be lower still.", "cell": "A periodic cell of 576 atoms, 12.9 Å long along the line, has two straight dislocations of opposite sign. Each lies 16 Å from the nearest other, and the cell was strained to cancel its mean stress, except along the line. They were begun undissociated, and the cell is too small for widely split partials. One dislocation takes the defect.", "method": "Plane-wave PAW DFT in our DFT code, at 0 K, with no vibrations or spin–orbit coupling. Every run has a cutoff of 330 eV (the middle of its fade, and below the program's default for many elements) and Gaussian smearing of 0.01 eV. r²SCAN relaxed the structures, at its own lattice. The values in HSE06 and a dielectric-dependent r²SCAN hybrid (23.0% exact exchange, which is 1/ε∞ in r²SCAN) are single points on those. Each supercell's energy follows our DFT code's search for lower electronic states, magnetic ones included. The reference is a perfect supercell of 576 atoms with the same length along the line. Forces are under 0.02 eV/Å, at the k-point (¼, ¼, ¼). Charged cells have Kumagai and Oba's correction, with r²SCAN's static permittivity (a mean of 9.1), and the two cells are aligned by the potential at the atoms farthest from the cores. A charge counts only where our own test finds its carriers bound to the defect, and not spread through the cell or along a core. A carrier that only a hybrid's own relaxation would trap is missed.", "search": "At the core the learned potential PET-MAD made 58 relaxations, from unlike sites and from random leaps. At each charge of the main search another learned potential relaxed 38 starts. DFT relaxed 49 structures: the lowest of those and some sites picked for their strain or bonding, and at other charges its own lowest, and some in which the guest had changed places with a neighbour, on selected bonds only. The perfect crystal was searched likewise, with 23 in DFT, some from such a change of places.", "known_errors": "This kind of calculation missed its small check against measurements. In Si, r²SCAN binds neutral O 44% and neutral B 90% more strongly than measured, and neutral Au 53% more weakly, though measurements average over sites. A weaker check of sites, mostly against images of nitride alloys, passed with 9 of 10: in eight cases in GaN, AlN and diamond (four from one experiment) r²SCAN puts the solute on the observed side of the core, as its size alone would, and in GaN it picks the dislocation that gathers more Al, but not the one that gathers more Mg. Binding energies in other hosts, and the charge levels, are unchecked. In 15 repeats, a cell with 1.8 times the atoms changed r²SCAN's binding by 0.025 eV (3%) on average, and by up to 0.08 eV (20%) for a charged dopant in GaAs. In 5, a longer line changed it by 0.016 eV (1%) on average. In 29 random cases, two searches from different seeds, one twice as wide and neither with exchanges of atoms, gave main values within 0.05 eV in 25. For a vacancy and an interstitial in SiC they differed by 0.6 and 0.7 eV (19 and 66%). In 6 cases the energy at some charge differed by over 0.1 eV, so the other charges and the levels are less sure. On 67 bindings in 14 semiconductors, r²SCAN in VASP differed by 0.024 eV (2%) on average, and at most by 0.18 eV (43%), for Cu in InP. That leaves out five in which VASP ended in another spin state, and those in which it gave no value. In 58 tests of r²SCAN, PBEsol and RPBE on small cells, these settings gave forces within 0.5% of those at 600 eV with the default cores.", "doubts": ["Some of these results are doubtful; see the notes after them."], "charge": {"at_the_core": 3, "in_the_perfect_crystal": 3}, "binding_energy_eV": {"r²SCAN": 2.38, "HSE06": 2.66, "dielectric-dependent r²SCAN hybrid": 2.97}, "by_charge": {"+5": {"r²SCAN at the core": "3 O at 1.98–2.06 Å, 0.0 μB, and metastable, as freeing carriers to a band gains 0.64 eV", "r²SCAN in the perfect crystal": "3 O at 1.97–1.98 Å, 0.0 μB"}, "+3": {"r²SCAN at the core": "2 O + 1 Zn at 2.03–2.48 Å, 0.0 μB", "r²SCAN in the perfect crystal": "3 O at 2.00–2.02 Å, 0.0 μB", "binding_eV": {"r²SCAN": 2.38, "HSE06": 2.66}}, "+2": {"r²SCAN at the core": "2 O + 2 Zn at 2.10–2.55 Å, 1.0 μB", "r²SCAN in the perfect crystal": "1 O + 3 Zn at 2.13–2.59 Å, 1.0 μB", "binding_eV": {"r²SCAN": 2.55}}, "+1": {"r²SCAN at the core": "1 O + 2 Zn at 2.08–2.59 Å, 0.0 μB", "r²SCAN in the perfect crystal": "1 O + 4 Zn at 2.35–2.58 Å, 0.0 μB", "binding_eV": {"r²SCAN": 2.26}}, "0": {"r²SCAN at the core": "2 O + 4 Zn at 2.48–3.06 Å, 1.0 μB, and metastable, as freeing carriers to a band gains 0.22 eV", "r²SCAN in the perfect crystal": "4 Zn at 2.47–2.50 Å, 1.0 μB"}, "−1": {"r²SCAN at the core": "4 Zn + 2 O at 2.49–3.11 Å, 0.0 μB, and metastable, as freeing carriers to a band gains 0.51 eV", "r²SCAN in the perfect crystal": "4 Zn at 2.44–2.45 Å, 0.0 μB, and metastable, as freeing carriers to a band gains 0.16 eV"}}, "charge_levels": {"about": "Transitions between the charges that count, in eV above the perfect crystal's valence edge, so with no shallow, hydrogen-like ones. HSE06 has only the charges that r²SCAN makes stable, or nearly so, in or near its gap, at the core or in the crystal. The core's are given only within the window in which the clean core stays neutral, as judged by the clean array's bands and by opening a bond to trap two carriers, with like trials of one.", "r²SCAN": {"crystal's_gap": 1.26, "in_the_perfect_crystal": {"+3/0": 0.84}, "window": [0.01, 1.19], "at_the_core": {"+3/+2": 0.95, "+2/+1": 0.98}, "binding_eV_with_the_Fermi_level_at_the_window's_ends": [1.79]}, "HSE06": {"crystal's_gap": 2.54, "in_the_perfect_crystal": {"+5/+3": 1.21, "+3/0": 1.73, "0/−1": 2.31}, "window": [0.03, 2.46], "at_the_core": {"+5/+3": 0.52, "+3/+1": 1.83}, "binding_eV_with_the_Fermi_level_at_the_window's_ends": [1.57]}}, "by_place": {"about": "r²SCAN's binding at each unlike place that it relaxed, with the charge −1 there and in the perfect crystal. It leaves out 5 where the defect didn't hold that charge or the other dislocation changed, which may be lower. Where the guest has left its site, x and y are its own, and the volume is that site's.", "columns": ["x from the core's middle (Å)", "y", "the clean site's volume (% over the crystal's)", "nearest atoms", "binding (eV)"], "rows": [[1.4, -1.2, -2.6, "4 Zn + 2 O at 2.49–3.11 Å", 1.36], [0.7, 1.0, 0.6, "7 Zn + 2 O at 2.50–3.12 Å", 1.27], [-0.8, -1.5, -0.6, "6 Zn + 1 O at 2.49–3.08 Å", 1.24], [7.4, 8.8, -0.3, "4 Zn at 2.44–2.45 Å", -0.04, "between the dislocations"]]}, "structures_in_r²SCAN": {"about": "Of the main states. Atoms are given in Å from the guest, with z along the line, and at the core y normal to (0001). The crystal's nearest neighbours are 1.97 Å apart. A Löwdin charge depends on its basis, and suits only a comparison of the two places.", "clean_core": {"period_ang": 3.24, "in_6.47_ang_of_line": {"rings_of_3_4_5_or_7_atoms": {}, "atoms_without_their_four_usual_neighbours": {}}, "shortest_and_longest_bonds_ang": {"Zn–O": [1.96, 2.06]}, "least_and_greatest_bond_angle_deg": [88, 132]}, "at_the_core": {"ang_from_the_core's_middle": 1.9, "clean_site's_Voronoi_volume_percent_over_the_crystal's": -1.8, "clean_site's_neighbours": {"Zn": 4}, "electron's_potential_energy_at_the_clean_site_over_the_far_atoms'_eV": 0.12, "nearest_atoms": "2 O + 1 Zn at 2.03–2.48 Å", "ang_off_its_site": 1.3, "host_atoms_that_moved_over_0.3_bonds": 5, "Lowdin_charge_e": 0.36, "moment_added_to_the_cell_muB": 0.0, "charge_correction_eV": 0.83, "atoms": ["Sb 0.00 0.00 0.00", "O 1.95 -0.53 -0.07", "O 0.06 1.93 0.65", "Zn 0.08 -0.96 2.28", "Zn 0.19 0.31 -2.55", "Zn -0.98 2.79 -0.91", "O 0.03 -3.01 -1.12", "Zn -3.24 0.22 -0.14", "Zn 1.92 -2.60 -0.59", "Zn -0.95 -3.16 0.56", "Zn 2.89 0.07 1.68", "Zn 1.96 2.70 0.32", "O 0.04 2.23 -2.51", "Zn 2.93 0.11 -1.76", "O -2.76 2.04 -0.50"]}, "in_the_perfect_crystal": {"nearest_atoms": "3 O at 2.00–2.02 Å", "ang_off_its_site": 1.78, "host_atoms_that_moved_over_0.3_bonds": 1, "Lowdin_charge_e": 1.21, "moment_added_to_the_cell_muB": 0.0, "charge_correction_eV": 0.86, "shape": "The guest has left its site and is bonded to O, as when it changes places with a neighbour.", "atoms": ["Sb 0.00 0.00 0.00", "O 1.92 -0.51 0.23", "O -0.79 -0.52 1.76", "O 0.11 2.00 0.22", "O 0.08 -3.11 0.14", "Zn -0.87 2.74 -1.48", "Zn -0.87 -2.63 1.80", "Zn 2.01 -2.63 0.17", "Zn 2.96 0.09 -1.48", "Zn -2.80 0.09 1.80", "Zn -1.66 -1.05 -2.79", "Zn 0.30 0.22 -3.39", "Zn 2.04 2.74 0.20", "Zn -0.88 2.75 1.88", "Zn 0.14 0.10 3.47", "Zn -0.88 -3.03 -1.52", "Zn -3.19 0.27 -1.43", "Zn 2.96 0.11 1.89"]}}, "notes_on_the_results": {"doubts": ["Atoms over two bonds from the defect moved by up to 0.7 Å, so the core has shifted or been rebuilt, and the value holds for one defect in each 13 Å of line."]}, "run_times": ["r²SCAN relaxation of the host alone in the dipole's cell, with a search for lower electronic states, in our DFT code (576 atoms): 30 s on one H100.", "a search of a defect's sites and shapes, with the learned potential PET-MAD, 2 runs (576 atoms): 509 to 587 s each on 16 vCPUs (AMD EPYC 9755).", "r²SCAN relaxation of the defect in the dipole's cell, with a search for lower electronic states, in our DFT code, 49 runs (576 atoms): 31 to 70 s each on one H100.", "relaxations with a learned potential, and not DFT, 12 runs (576 atoms): 5 to 23 s each on one shared H100.", "r²SCAN relaxation of the host after the guest has left, in the dipole's cell, with a search for lower electronic states, in our DFT code, 10 runs (576 atoms): 33 to 48 s each on one H100.", "HSE06 single point of the defect in the dipole's cell, with a search for lower electronic states, in our DFT code, 6 runs (576 atoms): 64 to 68 s each on one H100.", "HSE06 single point of the host alone in the dipole's cell, with a search for lower electronic states, in our DFT code (576 atoms): 65 s on one H100.", "r²SCAN relaxation of carriers that the clean core traps, in the dipole's cell, with a search for lower electronic states, in our DFT code, 4 runs (576 atoms): 35 to 72 s each on one H100.", "dielectric-dependent r²SCAN hybrid single point of the defect in the dipole's cell, with a search for lower electronic states, in our DFT code (576 atoms): 81 s on one H100.", "dielectric-dependent r²SCAN hybrid single point of the host alone in the dipole's cell, with a search for lower electronic states, in our DFT code (576 atoms): 84 s on one H100.", "r²SCAN relaxation of the host alone in the perfect supercell, with a search for lower electronic states, in our DFT code (576 atoms): 26 s on one H100.", "r²SCAN relaxation of the defect in the perfect supercell, with a search for lower electronic states, in our DFT code, 23 runs (576 atoms): 32 to 88 s each on one H100.", "HSE06 single point of the defect in the perfect supercell, with a search for lower electronic states, in our DFT code, 4 runs (576 atoms): 64 to 89 s each on one H100.", "HSE06 single point of the host alone in the perfect supercell, with a search for lower electronic states, in our DFT code (576 atoms): 68 s on one H100.", "dielectric-dependent r²SCAN hybrid single point of the defect in the perfect supercell, with a search for lower electronic states, in our DFT code (576 atoms): 94 s on one H100.", "dielectric-dependent r²SCAN hybrid single point of the host alone in the perfect supercell, with a search for lower electronic states, in our DFT code (576 atoms): 78 s on one H100."]}